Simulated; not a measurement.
{"formula": "Li5TaO5", "space_group": "C2/m", "property": "doping limits", "method": {"name": "r²SCAN supercells of the charged native defects, at one k-point, corrected for their size, and set against HSE06's band edges", "program": "VASP 6.6.1, with our DFT code for the band edges and the permittivity, and pydefect 0.10.1 for the correction", "known_error": "Where two crystals' limits differed by 0.75 eV or more, the one with the lower value had reached the higher measured carrier density in 26 of 26 p-type pairs, mostly against three oxides, and 36 of 47 n-type ones, and in wide gaps the limits can be too hopeful by 0.7 eV or more."}, "notes": ["The limits are from vacancies of Li, Ta and O; interstitial Li, Ta and O; the antisites O on Li, O on Ta, Li on O, Ta on O, Ta on Li and Li on Ta. Net charges are in brackets, with any spin. With its electrons paired, each is taken at its usual charges, or, if it has none, at growing charges of both signs, up to one that is too great for it, and beyond 4 only as far as its ions' full charges lead. Unpaired electrons are tried where one of those states has a level for them. A listed state needn't be the defect's stable one anywhere in the gap, and at a high charge may include carriers that the host traps beside it. The supercell has 88 atoms, and its images lie 9.7 Å apart. There, at one mean-value k-point, away from Γ, VASP relaxed 127 defect structures with PBEsol, and then, with r²SCAN, each defect's best at each charge that it held. A relaxation stops, often at its first step in the second functional, once it is predicted to gain under 4 meV more in the first or 8 meV in the second, and that gain is counted. One that runs out of steps may have up to 50 meV left. The size correction (after Kumagai and Oba) uses a static permittivity of 12 to 33 by axis.", "A limit is the Fermi level at which the first of these native defects costs nothing, and says nothing of whether a dopant dissolves or is shallow.", "The remaining notes are on the crystal's structure and ground state.", "In a wide-gap oxide of Ti, V, Nb, Ta, Mo or W, the gap in r²SCAN is typically 0 to 15% below the measured edge of absorption, by our tests."], "caution": "Some of these results are doubtful; see the notes after them.", "structure": {"cell": {"a": 9.709, "b": 3.993, "c": 5.794, "beta": 108.64}, "sites": [["Li", "2a", 0, 0, 0], ["Li", "4i", 0.2856, 0, 0.1535], ["Li", "4i", 0.3081, 0, 0.6393], ["Ta", "2c", 0, 0, 0.5], ["O", "2d", 0, 0.5, 0.5], ["O", "4i", 0.1459, 0, 0.3265], ["O", "4i", 0.1569, 0, 0.8177]], "relaxed_in": "r²SCAN", "starting_structure": "a calculated one from the Materials Project"}, "values": {"host_band_gap_eV": 5.37, "p_type_limit_above_valence_band_eV": null, "n_type_limit_below_conduction_band_eV": null, "growth_for_these_limits": "the best for each doping"}, "ground_state": {"method": "r²SCAN", "program": "our DFT code", "energy_above_hull_meV_per_atom": 4, "magnetic_order": "none"}, "notes_on_the_results": {"notes": ["Aligned by the mean electrostatic potential, HSE06's valence-band top lies 0.76 eV below r²SCAN's, and its conduction-band bottom 0.30 eV above r²SCAN's, whose gap is 4.31 eV with the supercell's settings. These values leave out spin–orbit coupling, which narrows the ground state's gap by 0.05 eV. HSE06 can make a gap this wide too narrow, and both limits too hopeful. In our tests the limits were up to 0.7 eV too hopeful in main-group oxides and nitrides, and the gaps fell shortest in salts, while those of titanates and a tantalate were about right. The chemical potentials are bounded by the crystal's competing phases, calculated in our DFT code with r²SCAN at 0 K, and by O₂ at 1000 K and 1 bar, with free energies from CODATA and the NIST-JANAF tables. Any lower form of its own formula is ignored. These energies put the crystal 4 meV per atom above its competing phases of other formulas, which is within the functional's error, so it is taken as level with them, which narrows the chemical potentials' range or fixes them.", "p-type limit: not settled, since the atoms didn't settle around one form of Li on O (3+), which might pin first. The structures that did settle put it at 1.17 eV or more, counted from the valence-band top into the gap. With the Fermi level at that value, the O vacancy (2+) costs nothing. This is with chemical potentials, counted from the elements at 0 K, of −2.42 eV for Li, −10.21 eV for Ta and −1.10 eV for O, in equilibrium with O₂ gas at 1000 K and 1 bar, solid Li₂O from the Materials Project and solid Li₈Ta₂O₉ (structure by analogy).", "In that growth, with the Fermi level at the valence-band top, the formation energies, in the order in which the donors would pin it, are −2.34 eV for the O vacancy (2+), −3.66 eV for Ta on Li (4+), −2.36 eV for Li on O (3+), −0.57 eV for interstitial Li (+), −1.44 eV for Ta on O (7+), −0.41 eV for Ta on Li (3+, spin 1/2), −0.54 eV for interstitial Ta (5+), 1.30 eV for Ta on O (6+, spin 1/2), 1.92 eV for interstitial Ta (4+, spin 1/2), 1.53 eV for O on Li (3+), 1.12 eV for Li on O (2+, spin 1/2), 3.17 eV for Ta on O (5+), 1.54 eV for O on Li (2+, spin 1/2), 1.41 eV for the O vacancy (+, spin 1/2), 5.75 eV for Ta on O (4+, spin 1/2), 2.28 eV for O on Li (+), 8.45 eV for Ta on O (3+), 6.36 eV for O on Ta (2+, spin 1/2), 4.90 eV for Li on O (+), 11.72 eV for Ta on O (2+, spin 1/2), 7.04 eV for O on Ta (+, spin 1) and 15.87 eV for Ta on O (+). For a lower form of interstitial Ta (5+) there is only a rough estimate from PBEsol, by which it would pin the Fermi level later. Around the O vacancy (2+), its 5 nearest Li (at first 1.95 to 2.11 Å away) move about 0.3 Å outwards, and its nearest Ta (at first 1.98 Å away) moves about 0.25 Å outwards.", "n-type limit: not settled, since the atoms didn't settle around one form of O on Li (3−), which might pin first. The structures that did settle put it at 0.27 eV or more, counted from the conduction-band bottom into the gap. With the Fermi level at that value, interstitial O (2−) costs nothing. This is with chemical potentials, counted from the elements at 0 K, of −0.38 eV for Li, 0.00 eV for Ta and −5.18 eV for O, in equilibrium with elemental Ta, solid Li₂O from the Materials Project and solid Li₈Ta₂O₉ (structure by analogy). The limit depends on how stable solid Li₈Ta₂O₉ really is, for which only a predicted structure was used.", "In that growth, with the Fermi level at the conduction-band bottom, the formation energies, in the order in which the acceptors would pin it, are −0.55 eV for interstitial O (2−), −0.24 eV for the Li vacancy (−), −0.11 eV for O on Li (3−), 0.59 eV for Li on Ta (4−), 2.84 eV for the Ta vacancy (5−), 2.66 eV for Li on O (3−), 2.88 eV for Li on Ta (3−, spin 1/2), 4.26 eV for the Ta vacancy (4−, spin 1/2), 2.29 eV for Li on O (2−, spin 1/2), 2.56 eV for O on Li (2−, spin 1/2), 6.76 eV for Ta on O (3−), 2.34 eV for interstitial O (−, spin 1/2), 9.81 eV for O on Ta (4−, spin 1/2), 2.67 eV for Li on O (−, spin 1), 6.36 eV for Ta on O (2−, spin 1/2), 12.04 eV for O on Ta (3−), 6.13 eV for O on Li (−), 6.53 eV for Ta on O (−), 14.84 eV for O on Ta (2−, spin 1/2) and 18.78 eV for O on Ta (−, spin 1). Where a defect costs more at a greater charge, by these energies it never takes that charge with the Fermi level in the gap. For O on Ta (5−) and O on Ta (7−) there is only a rough estimate from PBEsol, by which each would pin the Fermi level later. Interstitial O (2−) has 6 Li at 1.78 to 1.96 Å.", "O on Ta (3+) is left out, since it doesn't hold that charge here, and takes electrons from the valence band or from distant atoms. Whether a defect holds a charge was tested only in PBEsol or r²SCAN, so a state that is left out might be held with the Fermi level between r²SCAN's band edge and HSE06's. One of the runs for O on Ta (−, spin 1) gave no usable energy, so a cheaper form may have been missed.", "The remaining notes are on the crystal's structure and ground state.", "Learned potentials relaxed some other structures of this formula and put them higher, and DFT didn't calculate them, so one may still be lower."]}, "run_times": {"this_property": ["Our DFT code, r²SCAN single point (11 atoms, 100 k-points): 6 s on 4 vCPUs (AMD EPYC).", "Our DFT code, HSE06 single point with band energies (11 atoms, 50 k-points, bands at 5 k-points): 25 s on 16 vCPUs (AMD EPYC).", "Our DFT code, r²SCAN single point with band energies (11 atoms, 240 k-points, bands at 4 k-points): 8 s on 4 vCPUs (AMD EPYC).", "Our DFT code, r²SCAN DFPT Γ-point phonons, permittivity and Born charges with their ground state (11 atoms, 100 k-points, further k-points of its own for the field's response): 19 s on 16 vCPUs (AMD EPYC).", "pydefect, finite-size charge corrections, 173 runs: 2 to 5 s each on 4 vCPUs, summing to 7.8 min.", "Its runs, timed or not, include those on the perfect crystal, and any on an element, but not those behind its hull of competing phases."]}}